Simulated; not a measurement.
{"material": "Sb on GaAs(001)", "family": "semiconductors under one contact", "design": {"semiconductor": "GaAs", "face": "(001)", "contact": "Sb"}, "name": "Sb on GaAs(001)", "semiconductor": "GaAs", "semiconductor_face": "(001)", "contact": "Sb", "contact_structure": "arsenic type", "contact_space_group": "R-3m", "spin": "none, so any magnetic order is left out", "terminating_element": null, "segregated_element": null, "method": "Periodic cells of alternating semiconductor and contact, each with two interfaces and its own orientation of the contact, which takes the strain. The learned potential PET-MAD chose each cell's endings and arrangement. Our DFT code then relaxed all but the semiconductor's middle in r²SCAN (PAW, 480 eV). A barrier joins r²SCAN's Fermi level to the bulk's HSE06 band edges through the electrostatic potential in that middle, with spin–orbit coupling in the valence edge. It and the interface energy are means of the cell's two interfaces. The interface energy is against the bulk semiconductor and the strained contact, whose strain energy is the learned potential's, at the chemical potentials given, and against the pure element for any added atoms. A relaxation has settled once its forces are under 0.12 eV/Å and the next step promises under 0.03 eV, or once they are under 0.35 eV/Å and two steps have gained under 0.03 eV.", "check_against_measurements": {"summary": "The calculated electron barriers were compared with 84 published values, for cleanly laid metals and a few silicides on 16 semiconductors, and their difference between two semiconductors under one contact was 0.42 eV off (root mean square), or 0.38 eV without two partly finished cases. Diamond, SiC, GaN and ZnO were then set aside, as their barriers had been 0.6 to 1.2 eV off in separate checks of changing the contact, and on the other eleven it was 0.30 eV off, against 0.58 eV for predicting none, with barriers that were 0.16 eV too low on average, and nearly 0.4 eV on ZnS, ZnTe and CdTe. The difference between two contacts on one III–V crystal was worse than predicting none, and so was that between two nitrides or other such compounds on Si or Ge. On Ge, counting a later comparison, six of the seven contacts that were calculated under 0.35 eV measure 0.49 to 0.60. The ordered alloys, InAs, GaSb, AlSb, AlP, BP, BAs, BeTe, CdSe, the polar faces of CdS, compound contacts on any of these but Si and Ge, hole barriers, interface energies and the effect of changing the face are unchecked.", "properties": {"electron barrier": {"bar": "missed, with an error in a change of 0.42 eV, against a bar of 0.40 and 1.50 for predicting no change, once two partly finished cases are counted", "least_change_taken_as_resolved": "0.45 eV"}}, "failed": {"a barrier's change between two contacts on one III–V crystal": "an error in a change of 0.22 eV, against a bar of 0.40 and 0.17 for predicting no change", "a barrier's change between two nitrides or other such compounds on Si or Ge": "an error in a change of 0.36 eV, against a bar of 0.40 and 0.26 for predicting no change"}}, "notes": ["arsenic's chemical potential is against its layers as r²SCAN relaxed them, which lie much further apart than in grey arsenic", "every interface is clean and at 0 K; the search lets the outer 3 to 4 Å of each crystal mix, which for a reactive metal can take up most or all of the contact, as that may be only 11 Å thick", "the search is short and can miss the lowest arrangement, and the barriers have no image lowering or band bending", "VASP supplied the band edges' small steps from the k-mesh to the true extrema, and the spin–orbit shift", "the k-mesh is shifted to leave out the zone's centre, so states at a band's very edge aren't sampled; a negative barrier means that the Fermi level lies in the band, and its size is rough"], "electron_barrier_eV": 0.73, "hole_barrier_eV": 0.5, "hse06_band_gap_eV": 1.23, "interface_energy_J_per_m2": 0.65, "values_are": "means over the cells", "cells_without_a_result": 0, "barrier_standard_error_eV": 0.12, "barrier_standard_error_is": "from these cells' scatter", "chemical_potentials_against_the_elements_eV": {"Ga": -0.45, "As": -0.45, "Sb": 0.0}, "cells": [{"contact_face": "(10-11)", "contact_strains_percent": [5.0, 1.3], "area_angstrom2": 112.5, "formula": "As49Ga54Sb55", "electron_barrier_eV": 0.65, "hole_barrier_eV": 0.57, "interface_energy_J_per_m2": 0.55, "rough_electron_barriers_at_the_semiconductors_upper_and_lower_faces_from_the_field_in_its_middle_eV": [0.87, 0.44], "k_mesh": [4, 2, 1], "largest_force_eV_per_angstrom": 0.079, "relaxation_settled": true, "thickest_mixed_layer_angstrom": 0.1, "contact_atoms": 55, "contact_atoms_over_3.6_angstrom_from_the_semiconductors": 41, "structure_from_the_learned_potential": {"lattice_angstrom": [[4.01, 8.019, 0.0], [-12.029, 4.01, 0.0], [-3.15, -2.743, 37.143]], "species": ["Sb", "Sb", "Sb", "Sb", "Sb", "Sb", "Sb", "Sb", "Sb", "Sb", "Sb", "Sb", "Ga", "Ga", "Ga", "Sb", "Ga", "Ga", "As", "As", "As", "As", "As", "As", "As", "Ga", "Ga", "Ga", "Ga", "Ga", "Ga", "Ga", "As", "As", "As", "As", "As", "As", "As", "Ga", "Ga", "Ga", "Ga", "Ga", "Ga", "Ga", "As", "As", "As", "As", "As", "As", "As", "Ga", "Ga", "Ga", "Ga", "Ga", "Ga", "Ga", "As", "As", "As", "As", "As", "As", "As", "Ga", "Ga", "Ga", "Ga", "Ga", "Ga", "Ga", "As", "As", "As", "As", "As", "As", "As", "Ga", "Ga", "Ga", "Ga", "Ga", "Ga", "Ga", "As", "As", "As", "As", "As", "As", "As", "Ga", "Ga", "Ga", "Ga", "Ga", "Ga", "Ga", "As", "As", "As", "As", "As", "As", "As", "Ga", "Ga", "Ga", "Ga", "Ga", "Ga", "Ga", "Sb", "Sb", "Sb", "Sb", "Sb", "Sb", "Sb", "Sb", "Sb", "Sb", "Sb", "Sb", "Sb", "Sb", "Sb", "Sb", "Sb", "Sb", "Sb", "Sb", "Sb", "Sb", "Sb", "Sb", "Sb", "Sb", "Sb", "Sb", "Sb", "Sb", "Sb", "Sb", "Sb", "Sb", "Sb", "Sb", "Sb", "Sb", "Sb", "Sb", "Sb", "Sb"], "cartesian_positions_angstrom": [[-10.434, 4.086, -13.339], [-0.652, 3.89, -13.456], [-5.197, 4.102, -13.509], [-8.292, 8.01, -13.261], [-3.816, 8.242, -13.345], [1.12, 8.13, -13.422], [-8.025, 10.332, -11.598], [-0.328, 6.131, -11.683], [-3.842, 10.485, -11.609], [-4.716, 6.147, -11.536], [-3.617, 2.237, -11.567], [-9.404, 5.982, -10.294], [1.823, 6.008, -10.06], [-5.924, 9.983, -10.002], [-2.375, 5.979, -10.042], [-1.309, 1.953, -10.003], [-1.839, 9.943, -10.0], [-6.693, 6.012, -9.737], [-9.97, 8.037, -8.584], [-9.966, 3.982, -8.542], [-2.057, 7.962, -8.572], [-6.018, 3.948, -8.536], [-6.054, 8.046, -8.501], [-2.035, 4.041, -8.504], [1.98, 7.924, -8.47], [0.023, 4.021, -7.126], [-11.998, 4.013, -7.098], [-4.029, 8.015, -7.102], [-0.072, 8.004, -7.098], [-7.995, 3.963, -7.068], [-8.017, 8.083, -7.061], [-4.065, 3.991, -7.07], [-0.002, 2.018, -5.706], [0.015, 6.006, -5.69], [-8.02, 6.019, -5.7], [-8.015, 10.058, -5.654], [-4.023, 1.983, -5.682], [-4.002, 6.009, -5.686], [-4.016, 9.997, -5.66], [-6.015, 10.024, -4.253], [-10.024, 6.015, -4.253], [-6.015, 2.005, -4.253], [-6.015, 6.015, -4.253], [2.005, 6.015, -4.253], [-2.005, 2.005, -4.253], [-2.005, 6.015, -4.253], [-10.024, 4.01, -2.835], [2.005, 4.01, -2.835], [-6.015, 4.01, -2.835], [-6.015, 8.019, -2.835], [2.005, 8.019, -2.835], [-2.005, 4.01, -2.835], [-2.005, 8.019, -2.835], [-4.01, 8.019, -1.418], [-8.019, 4.01, -1.418], [0.0, 8.019, -1.418], [-4.01, 4.01, -1.418], [-8.019, 8.019, -1.418], [0.0, 0.0, -1.418], [0.0, 4.01, -1.418], [-4.01, 10.024, 0.0], [-8.019, 6.015, 0.0], [-4.01, 2.005, 0.0], [-4.01, 6.015, 0.0], [-8.019, 10.024, 0.0], [0.0, 2.005, 0.0], [0.0, 6.015, 0.0], [-2.005, 6.015, 1.418], [-6.015, 2.005, 1.418], [2.005, 6.015, 1.418], [-2.005, 2.005, 1.418], [-6.015, 6.015, 1.418], [-6.015, 10.024, 1.418], [-10.024, 6.015, 1.418], [-2.005, 8.019, 2.835], [-6.015, 4.01, 2.835], [2.005, 8.019, 2.835], [-2.005, 4.01, 2.835], [-6.015, 8.019, 2.835], [-10.024, 4.01, 2.835], [2.005, 4.01, 2.835], [0.0, 4.01, 4.253], [0.0, 8.019, 4.253], [-8.019, 8.019, 4.253], [0.0, 0.0, 4.253], [-4.01, 4.01, 4.253], [-4.01, 8.019, 4.253], [-8.019, 4.01, 4.253], [-0.016, 6.003, 5.666], [-4.006, 2.011, 5.687], [-8.026, 10.023, 5.684], [0.009, 2.012, 5.691], [-4.015, 6.004, 5.648], [-4.013, 10.028, 5.686], [-8.014, 6.02, 5.66], [-2.032, 5.963, 7.062], [-6.006, 6.012, 7.056], [1.977, 6.005, 7.081], [-2.0, 2.023, 7.111], [-6.014, 2.016, 7.108], [-9.994, 6.019, 7.097], [-6.022, 10.038, 7.112], [-2.022, 7.953, 8.468], [1.981, 8.005, 8.502], [-6.045, 4.06, 8.522], [-5.963, 7.99, 8.507], [-10.047, 4.037, 8.534], [-9.968, 8.025, 8.54], [-1.978, 4.023, 8.581], [-0.04, 8.081, 9.886], [-4.034, 4.093, 9.949], [-3.969, 8.19, 9.937], [-7.931, 8.153, 9.943], [-0.056, 0.067, 9.957], [-8.055, 4.007, 9.977], [0.098, 3.983, 9.998], [-4.891, 2.046, 11.389], [-7.215, 10.134, 11.503], [0.397, 6.076, 11.617], [-0.764, 2.048, 11.539], [-3.967, 6.103, 11.658], [-8.362, 6.091, 11.59], [-3.826, 10.08, 11.756], [2.757, 5.495, 13.356], [-1.738, 5.456, 13.42], [-6.242, 5.46, 13.387], [-10.758, 5.341, 13.337], [-3.531, 1.286, 13.719], [3.07, 7.737, 15.124], [-6.576, 7.768, 15.147], [-1.601, 7.831, 15.125], [0.999, 3.527, 15.162], [-8.46, 3.81, 15.333], [-3.919, 3.638, 15.316], [-6.285, 2.767, 16.946], [0.603, 6.759, 16.727], [-6.765, 10.751, 16.826], [-4.471, 6.791, 16.912], [-1.608, 2.696, 16.851], [-8.776, 6.56, 16.722], [-9.038, 9.032, 18.706], [-6.115, 5.092, 18.65], [-1.536, 5.018, 18.542], [-11.06, 4.981, 18.665], [-4.555, 9.042, 18.771], [0.561, 8.981, 18.566], [-2.224, 8.022, 20.281], [0.647, 4.013, 20.195], [-6.884, 8.088, 20.416], [-3.859, 4.083, 20.192], [2.652, 7.911, 20.27], [-9.031, 4.058, 20.456], [-9.271, 6.446, 22.3], [-5.994, 2.271, 22.063], [-1.543, 2.217, 22.147], [-6.724, 10.418, 22.144], [-4.043, 6.37, 21.942], [0.462, 6.267, 22.006]]}, "structure_relaxed_in_r2scan": {"lattice_angstrom": [[4.01, 8.019, 0.0], [-12.029, 4.01, 0.0], [-3.205, -2.752, 37.189]], "species": ["Sb", "Sb", "Sb", "Sb", "Sb", "Sb", "Sb", "Sb", "Sb", "Sb", "Sb", "Sb", "Ga", "Ga", "Ga", "Sb", "Ga", "Ga", "As", "As", "As", "As", "As", "As", "As", "Ga", "Ga", "Ga", "Ga", "Ga", "Ga", "Ga", "As", "As", "As", "As", "As", "As", "As", "Ga", "Ga", "Ga", "Ga", "Ga", "Ga", "Ga", "As", "As", "As", "As", "As", "As", "As", "Ga", "Ga", "Ga", "Ga", "Ga", "Ga", "Ga", "As", "As", "As", "As", "As", "As", "As", "Ga", "Ga", "Ga", "Ga", "Ga", "Ga", "Ga", "As", "As", "As", "As", "As", "As", "As", "Ga", "Ga", "Ga", "Ga", "Ga", "Ga", "Ga", "As", "As", "As", "As", "As", "As", "As", "Ga", "Ga", "Ga", "Ga", "Ga", "Ga", "Ga", "As", "As", "As", "As", "As", "As", "As", "Ga", "Ga", "Ga", "Ga", "Ga", "Ga", "Ga", "Sb", "Sb", "Sb", "Sb", "Sb", "Sb", "Sb", "Sb", "Sb", "Sb", "Sb", "Sb", "Sb", "Sb", "Sb", "Sb", "Sb", "Sb", "Sb", "Sb", "Sb", "Sb", "Sb", "Sb", "Sb", "Sb", "Sb", "Sb", "Sb", "Sb", "Sb", "Sb", "Sb", "Sb", "Sb", "Sb", "Sb", "Sb", "Sb", "Sb", "Sb", "Sb"], "cartesian_positions_angstrom": [[-10.434, 4.056, -13.364], [-0.606, 3.866, -13.439], [-5.181, 4.112, -13.53], [-8.305, 7.999, -13.25], [-3.8, 8.234, -13.326], [1.198, 8.147, -13.436], [-8.031, 10.338, -11.601], [-0.341, 6.155, -11.711], [-3.848, 10.476, -11.602], [-4.712, 6.134, -11.535], [-3.631, 2.252, -11.579], [-9.422, 6.006, -10.226], [1.81, 6.015, -10.072], [-5.922, 9.992, -10.004], [-2.364, 5.968, -10.042], [-1.347, 1.962, -9.982], [-1.841, 9.946, -10.008], [-6.69, 6.016, -9.732], [-9.972, 8.058, -8.564], [-9.967, 3.98, -8.518], [-2.066, 7.961, -8.567], [-6.021, 3.95, -8.522], [-6.053, 8.052, -8.488], [-2.04, 4.043, -8.484], [1.974, 7.928, -8.467], [0.015, 4.028, -7.122], [-12.009, 4.01, -7.1], [-4.028, 8.013, -7.1], [-0.079, 8.005, -7.104], [-7.99, 3.956, -7.06], [-8.011, 8.092, -7.054], [-4.065, 3.994, -7.068], [-0.006, 2.019, -5.699], [0.015, 6.012, -5.68], [-8.021, 6.022, -5.694], [-8.013, 10.063, -5.64], [-4.028, 1.984, -5.675], [-4.004, 6.012, -5.676], [-4.015, 9.993, -5.648], [-6.015, 10.024, -4.253], [-10.024, 6.015, -4.253], [-6.015, 2.005, -4.253], [-6.015, 6.015, -4.253], [2.005, 6.015, -4.253], [-2.005, 2.005, -4.253], [-2.005, 6.015, -4.253], [-10.024, 4.01, -2.835], [2.005, 4.01, -2.835], [-6.015, 4.01, -2.835], [-6.015, 8.019, -2.835], [2.005, 8.019, -2.835], [-2.005, 4.01, -2.835], [-2.005, 8.019, -2.835], [-4.01, 8.019, -1.418], [-8.019, 4.01, -1.418], [0.0, 8.019, -1.418], [-4.01, 4.01, -1.418], [-8.019, 8.019, -1.418], [0.0, 0.0, -1.418], [0.0, 4.01, -1.418], [-4.01, 10.024, 0.0], [-8.019, 6.015, 0.0], [-4.01, 2.005, 0.0], [-4.01, 6.015, 0.0], [-8.019, 10.024, 0.0], [0.0, 2.005, 0.0], [0.0, 6.015, 0.0], [-2.005, 6.015, 1.418], [-6.015, 2.005, 1.418], [2.005, 6.015, 1.418], [-2.005, 2.005, 1.418], [-6.015, 6.015, 1.418], [-6.015, 10.024, 1.418], [-10.024, 6.015, 1.418], [-2.005, 8.019, 2.835], [-6.015, 4.01, 2.835], [2.005, 8.019, 2.835], [-2.005, 4.01, 2.835], [-6.015, 8.019, 2.835], [-10.024, 4.01, 2.835], [2.005, 4.01, 2.835], [0.0, 4.01, 4.253], [0.0, 8.019, 4.253], [-8.019, 8.019, 4.253], [0.0, 0.0, 4.253], [-4.01, 4.01, 4.253], [-4.01, 8.019, 4.253], [-8.019, 4.01, 4.253], [-0.01, 6.002, 5.657], [-3.996, 2.014, 5.681], [-8.021, 10.023, 5.675], [0.018, 2.015, 5.679], [-4.007, 6.004, 5.638], [-4.0, 10.031, 5.678], [-8.008, 6.022, 5.648], [-2.023, 5.958, 7.06], [-5.997, 6.016, 7.048], [1.982, 5.993, 7.08], [-1.985, 2.023, 7.111], [-6.0, 2.02, 7.115], [-9.986, 6.032, 7.09], [-6.009, 10.049, 7.105], [-1.996, 7.95, 8.453], [1.996, 8.002, 8.476], [-6.032, 4.069, 8.51], [-5.931, 7.999, 8.469], [-10.034, 4.051, 8.508], [-9.936, 8.025, 8.532], [-1.954, 4.024, 8.572], [-0.01, 8.089, 9.888], [-4.016, 4.091, 9.948], [-3.944, 8.185, 9.917], [-7.867, 8.148, 9.936], [-0.038, 0.07, 9.942], [-8.043, 4.055, 9.975], [0.129, 3.96, 10.007], [-4.898, 2.044, 11.375], [-7.17, 10.155, 11.472], [0.465, 6.064, 11.616], [-0.81, 2.035, 11.519], [-3.946, 6.11, 11.646], [-8.38, 6.14, 11.582], [-3.825, 10.084, 11.714], [2.8, 5.438, 13.322], [-1.717, 5.433, 13.366], [-6.271, 5.46, 13.364], [-10.895, 5.311, 13.423], [-3.537, 1.272, 13.711], [3.095, 7.752, 15.083], [-6.583, 7.733, 15.148], [-1.628, 7.802, 15.053], [0.888, 3.513, 15.195], [-8.448, 3.847, 15.313], [-3.907, 3.61, 15.316], [-6.316, 2.815, 16.948], [0.494, 6.767, 16.748], [-6.784, 10.752, 16.811], [-4.471, 6.833, 16.942], [-1.645, 2.644, 16.886], [-8.844, 6.554, 16.702], [-9.003, 9.037, 18.671], [-6.093, 5.118, 18.676], [-1.492, 5.022, 18.53], [-11.096, 4.974, 18.705], [-4.572, 9.048, 18.806], [0.458, 8.948, 18.609], [-2.256, 8.001, 20.332], [0.661, 3.978, 20.151], [-6.949, 8.112, 20.425], [-3.881, 4.065, 20.195], [2.583, 7.894, 20.283], [-9.05, 4.106, 20.48], [-9.315, 6.442, 22.358], [-5.985, 2.26, 22.126], [-1.568, 2.194, 22.172], [-6.717, 10.472, 22.155], [-4.069, 6.287, 21.979], [0.45, 6.219, 22.022]]}}, {"contact_face": "(11-20)", "contact_strains_percent": [6.7, 3.8], "area_angstrom2": 96.5, "formula": "As42Ga47Sb42", "electron_barrier_eV": 0.54, "hole_barrier_eV": 0.69, "interface_energy_J_per_m2": 0.53, "rough_electron_barriers_at_the_semiconductors_upper_and_lower_faces_from_the_field_in_its_middle_eV": [0.59, 0.49], "k_mesh": [4, 2, 1], "largest_force_eV_per_angstrom": 0.042, "relaxation_settled": true, "thickest_mixed_layer_angstrom": 0.0, "contact_atoms": 42, "contact_atoms_over_3.6_angstrom_from_the_semiconductors": 30, "structure_from_the_learned_potential": {"lattice_angstrom": [[8.019, 0.0, 0.0], [0.0, 12.029, 0.0], [-0.296, 0.585, 36.27]], "species": ["Sb", "Sb", "Sb", "Sb", "Sb", "Sb", "Sb", "Sb", "Sb", "Sb", "Sb", "Sb", "Ga", "Ga", "Ga", "Ga", "Ga", "As", "As", "As", "As", "As", "As", "Ga", "Ga", "Ga", "Ga", "Ga", "Ga", "As", "As", "As", "As", "As", "As", "Ga", "Ga", "Ga", "Ga", "Ga", "Ga", "As", "As", "As", "As", "As", "As", "Ga", "Ga", "Ga", "Ga", "Ga", "Ga", "As", "As", "As", "As", "As", "As", "Ga", "Ga", "Ga", "Ga", "Ga", "Ga", "As", "As", "As", "As", "As", "As", "Ga", "Ga", "Ga", "Ga", "Ga", "Ga", "As", "As", "As", "As", "As", "As", "Ga", "Ga", "Ga", "Ga", "Ga", "Ga", "As", "As", "As", "As", "As", "As", "Ga", "Ga", "Ga", "Ga", "Ga", "Ga", "Sb", "Sb", "Sb", "Sb", "Sb", "Sb", "Sb", "Sb", "Sb", "Sb", "Sb", "Sb", "Sb", "Sb", "Sb", "Sb", "Sb", "Sb", "Sb", "Sb", "Sb", "Sb", "Sb", "Sb", "Sb", "Sb", "Sb", "Sb", "Sb", "Sb"], "cartesian_positions_angstrom": [[8.06, 10.252, -14.326], [4.953, 0.392, -14.095], [5.007, 6.191, -14.15], [2.351, 8.58, -14.253], [2.623, 2.09, -13.987], [7.472, 4.707, -13.677], [7.992, 1.498, -11.822], [8.023, 6.762, -11.715], [4.03, 9.406, -11.738], [4.064, 6.518, -11.419], [8.027, 10.611, -11.466], [5.535, 1.949, -10.206], [1.853, 6.019, -10.049], [2.11, 9.923, -9.996], [6.184, 6.133, -9.961], [5.945, 9.988, -9.95], [1.691, 1.892, -9.835], [2.021, 3.991, -8.645], [6.053, 4.05, -8.602], [2.098, 11.938, -8.525], [1.978, 7.974, -8.51], [5.955, 11.995, -8.483], [6.067, 8.048, -8.443], [4.026, 4.03, -7.148], [0.038, 3.984, -7.128], [4.007, 8.019, -7.103], [0.039, 12.015, -7.12], [0.03, 8.027, -7.031], [4.006, 0.006, -6.999], [4.01, 2.046, -5.686], [4.007, 6.012, -5.698], [4.006, 10.005, -5.66], [8.027, 1.991, -5.706], [8.02, 5.986, -5.687], [8.021, 10.039, -5.667], [6.015, 10.024, -4.253], [6.015, 2.005, -4.253], [6.015, 6.015, -4.253], [2.005, 10.024, -4.253], [2.005, 2.005, -4.253], [2.005, 6.015, -4.253], [6.015, 0.0, -2.835], [6.015, 4.01, -2.835], [6.015, 8.019, -2.835], [2.005, 12.029, -2.835], [2.005, 4.01, -2.835], [2.005, 8.019, -2.835], [0.0, 8.019, -1.418], [0.0, 0.0, -1.418], [0.0, 4.01, -1.418], [4.01, 8.019, -1.418], [4.01, 0.0, -1.418], [4.01, 4.01, -1.418], [0.0, 10.024, 0.0], [0.0, 2.005, 0.0], [0.0, 6.015, 0.0], [4.01, 10.024, 0.0], [4.01, 2.005, 0.0], [4.01, 6.015, 0.0], [2.005, 6.015, 1.418], [2.005, 10.024, 1.418], [2.005, 2.005, 1.418], [6.015, 6.015, 1.418], [6.015, 10.024, 1.418], [6.015, 2.005, 1.418], [2.005, 8.019, 2.835], [2.005, 12.029, 2.835], [2.005, 4.01, 2.835], [6.015, 8.019, 2.835], [6.015, 12.029, 2.835], [6.015, 4.01, 2.835], [4.01, 4.01, 4.253], [4.01, 8.019, 4.253], [4.01, 0.0, 4.253], [8.019, 4.01, 4.253], [8.019, 8.019, 4.253], [8.019, 0.0, 4.253], [3.987, 6.016, 5.681], [3.991, 10.021, 5.679], [4.004, 2.005, 5.669], [8.038, 6.013, 5.681], [8.023, 10.023, 5.671], [8.037, 2.006, 5.682], [6.013, 6.019, 7.042], [6.014, 2.046, 7.06], [6.011, 9.988, 7.059], [1.989, 10.081, 7.111], [2.021, 1.954, 7.113], [2.002, 6.017, 7.145], [6.008, 12.029, 8.396], [2.051, 3.945, 8.546], [1.957, 8.089, 8.545], [6.073, 4.068, 8.512], [5.949, 7.968, 8.514], [2.003, 12.031, 8.655], [4.084, 4.022, 9.948], [7.941, 8.026, 9.944], [4.12, 11.947, 9.948], [7.9, 0.088, 9.939], [3.956, 8.102, 9.968], [0.049, 3.921, 9.962], [4.849, 1.999, 11.481], [7.194, 10.042, 11.49], [3.468, 6.021, 11.544], [0.528, 6.016, 11.524], [4.318, 10.016, 11.726], [7.706, 2.009, 11.722], [4.802, 6.802, 14.041], [7.235, 5.237, 14.008], [4.27, 1.385, 14.209], [7.748, 10.642, 14.231], [2.022, 8.964, 14.027], [2.035, 3.188, 14.042], [5.997, 8.967, 16.081], [0.659, 1.538, 15.96], [3.224, 5.167, 15.979], [6.057, 2.976, 15.99], [0.786, 6.852, 16.026], [3.393, 10.436, 16.069], [1.934, 9.006, 18.151], [4.721, 1.388, 18.071], [7.311, 5.238, 18.218], [2.157, 2.883, 18.103], [4.917, 6.816, 18.294], [7.498, 10.585, 18.092], [5.997, 9.049, 20.141], [0.767, 1.324, 20.239], [3.182, 4.971, 20.42], [6.107, 2.704, 20.281], [0.695, 6.623, 20.446], [3.585, 10.776, 20.173]]}, "structure_relaxed_in_r2scan": {"lattice_angstrom": [[8.019, 0.0, 0.0], [0.0, 12.029, 0.0], [-0.095, 0.539, 36.403]], "species": ["Sb", "Sb", "Sb", "Sb", "Sb", "Sb", "Sb", "Sb", "Sb", "Sb", "Sb", "Sb", "Ga", "Ga", "Ga", "Ga", "Ga", "As", "As", "As", "As", "As", "As", "Ga", "Ga", "Ga", "Ga", "Ga", "Ga", "As", "As", "As", "As", "As", "As", "Ga", "Ga", "Ga", "Ga", "Ga", "Ga", "As", "As", "As", "As", "As", "As", "Ga", "Ga", "Ga", "Ga", "Ga", "Ga", "As", "As", "As", "As", "As", "As", "Ga", "Ga", "Ga", "Ga", "Ga", "Ga", "As", "As", "As", "As", "As", "As", "Ga", "Ga", "Ga", "Ga", "Ga", "Ga", "As", "As", "As", "As", "As", "As", "Ga", "Ga", "Ga", "Ga", "Ga", "Ga", "As", "As", "As", "As", "As", "As", "Ga", "Ga", "Ga", "Ga", "Ga", "Ga", "Sb", "Sb", "Sb", "Sb", "Sb", "Sb", "Sb", "Sb", "Sb", "Sb", "Sb", "Sb", "Sb", "Sb", "Sb", "Sb", "Sb", "Sb", "Sb", "Sb", "Sb", "Sb", "Sb", "Sb", "Sb", "Sb", "Sb", "Sb", "Sb", "Sb"], "cartesian_positions_angstrom": [[7.978, 10.252, -14.272], [4.723, 0.202, -14.175], [5.029, 6.287, -14.107], [2.252, 8.592, -14.257], [2.358, 1.87, -14.126], [7.512, 4.808, -13.728], [8.725, 1.481, -11.824], [8.019, 6.737, -11.657], [4.091, 9.401, -11.715], [4.038, 6.529, -11.397], [8.14, 10.676, -11.44], [5.356, 2.0, -10.22], [1.844, 5.963, -9.993], [2.178, 9.918, -9.953], [6.156, 6.112, -9.937], [5.985, 10.043, -9.962], [2.575, 1.863, -9.914], [2.003, 3.933, -8.613], [5.934, 4.047, -8.566], [2.097, 11.936, -8.489], [1.981, 7.954, -8.499], [5.901, 12.045, -8.505], [6.083, 8.073, -8.453], [3.946, 4.07, -7.109], [-0.006, 3.951, -7.174], [4.016, 8.02, -7.116], [0.018, 12.049, -7.169], [0.028, 8.024, -7.025], [3.984, -0.024, -6.979], [4.006, 2.045, -5.674], [4.007, 6.037, -5.667], [4.013, 9.987, -5.638], [8.019, 1.992, -5.697], [8.014, 5.964, -5.698], [8.017, 10.061, -5.68], [6.015, 10.024, -4.253], [6.015, 2.005, -4.253], [6.015, 6.015, -4.253], [2.005, 10.024, -4.253], [2.005, 2.005, -4.253], [2.005, 6.015, -4.253], [6.015, 0.0, -2.835], [6.015, 4.01, -2.835], [6.015, 8.019, -2.835], [2.005, 12.029, -2.835], [2.005, 4.01, -2.835], [2.005, 8.019, -2.835], [0.0, 8.019, -1.418], [0.0, 0.0, -1.418], [0.0, 4.01, -1.418], [4.01, 8.019, -1.418], [4.01, 0.0, -1.418], [4.01, 4.01, -1.418], [0.0, 10.024, 0.0], [0.0, 2.005, 0.0], [0.0, 6.015, 0.0], [4.01, 10.024, 0.0], [4.01, 2.005, 0.0], [4.01, 6.015, 0.0], [2.005, 6.015, 1.418], [2.005, 10.024, 1.418], [2.005, 2.005, 1.418], [6.015, 6.015, 1.418], [6.015, 10.024, 1.418], [6.015, 2.005, 1.418], [2.005, 8.019, 2.835], [2.005, 12.029, 2.835], [2.005, 4.01, 2.835], [6.015, 8.019, 2.835], [6.015, 12.029, 2.835], [6.015, 4.01, 2.835], [4.01, 4.01, 4.253], [4.01, 8.019, 4.253], [4.01, 0.0, 4.253], [8.019, 4.01, 4.253], [8.019, 8.019, 4.253], [8.019, 0.0, 4.253], [3.979, 6.014, 5.674], [3.99, 10.023, 5.673], [4.0, 2.002, 5.664], [8.036, 6.013, 5.675], [8.012, 10.024, 5.673], [8.023, 2.002, 5.672], [6.006, 6.012, 7.04], [6.004, 2.031, 7.071], [5.998, 9.981, 7.081], [1.988, 10.069, 7.109], [2.007, 1.947, 7.099], [1.997, 6.009, 7.151], [6.005, 12.024, 8.414], [2.033, 3.928, 8.514], [1.951, 8.081, 8.524], [6.053, 4.057, 8.494], [5.924, 7.953, 8.512], [2.002, 12.028, 8.628], [4.055, 4.033, 9.932], [7.934, 8.013, 9.918], [4.103, 11.939, 9.96], [7.916, 0.096, 9.945], [3.925, 8.055, 9.99], [0.03, 3.914, 9.938], [4.857, 2.007, 11.47], [7.184, 10.032, 11.437], [3.368, 5.975, 11.563], [0.487, 6.003, 11.496], [4.325, 9.998, 11.714], [7.697, 2.014, 11.711], [4.829, 6.816, 14.045], [7.214, 5.229, 14.007], [4.38, 1.478, 14.231], [7.693, 10.622, 14.172], [1.991, 8.976, 13.981], [2.141, 3.252, 14.167], [5.967, 8.968, 15.967], [0.737, 1.596, 16.077], [3.289, 5.256, 16.035], [6.176, 3.068, 16.121], [0.816, 6.893, 16.048], [3.383, 10.441, 16.017], [1.904, 8.968, 18.064], [4.719, 1.416, 18.095], [7.332, 5.328, 18.252], [2.16, 2.904, 18.261], [4.924, 6.826, 18.419], [7.471, 10.494, 18.048], [6.088, 9.056, 20.226], [0.681, 1.113, 20.208], [3.39, 5.195, 20.459], [6.059, 2.558, 20.411], [0.871, 6.768, 20.521], [3.653, 10.73, 20.234]]}}, {"contact_face": "(02-21)", "contact_strains_percent": [0.0, -5.4], "area_angstrom2": 96.5, "formula": "As48Ga53Sb40", "electron_barrier_eV": 0.65, "hole_barrier_eV": 0.57, "interface_energy_J_per_m2": 0.68, "k_mesh": [4, 2, 1], "largest_force_eV_per_angstrom": 0.088, "relaxation_settled": true, "thickest_mixed_layer_angstrom": 0.0, "contact_atoms": 40, "contact_atoms_over_3.6_angstrom_from_the_semiconductors": 28, "structure_from_the_learned_potential": {"lattice_angstrom": [[-8.019, 0.0, 0.0], [-4.01, -12.029, 0.0], [-1.41, -3.396, 37.732]], "species": ["Sb", "Sb", "Sb", "Sb", "Sb", "Sb", "Sb", "Sb", "Sb", "Sb", "Sb", "Sb", "Ga", "Ga", "Ga", "Ga", "Ga", "As", "As", "As", "As", "As", "As", "Ga", "Ga", "Ga", "Ga", "Ga", "Ga", "As", "As", "As", "As", "As", "As", "Ga", "Ga", "Ga", "Ga", "Ga", "Ga", "As", "As", "As", "As", "As", "As", "Ga", "Ga", "Ga", "Ga", "Ga", "Ga", "As", "As", "As", "As", "As", "As", "Ga", "Ga", "Ga", "Ga", "Ga", "Ga", "As", "As", "As", "As", "As", "As", "Ga", "Ga", "Ga", "Ga", "Ga", "Ga", "As", "As", "As", "As", "As", "As", "Ga", "Ga", "Ga", "Ga", "Ga", "Ga", "As", "As", "As", "As", "As", "As", "Ga", "Ga", "Ga", "Ga", "Ga", "Ga", "As", "As", "As", "As", "As", "As", "Ga", "Ga", "Ga", "Ga", "Ga", "Ga", "Sb", "Sb", "Sb", "Sb", "Sb", "Sb", "Sb", "Sb", "Sb", "Sb", "Sb", "Sb", "Sb", "Sb", "Sb", "Sb", "Sb", "Sb", "Sb", "Sb", "Sb", "Sb", "Sb", "Sb", "Sb", "Sb", "Sb", "Sb"], "cartesian_positions_angstrom": [[-10.707, -9.378, -13.994], [-5.401, -1.485, -14.319], [-4.098, -5.523, -14.338], [-5.325, -8.22, -13.341], [-4.078, -12.0, -13.298], [-7.016, -4.219, -13.31], [-6.473, -10.718, -12.399], [-7.998, -6.537, -11.845], [-3.979, -2.273, -11.571], [-8.078, -2.188, -11.499], [-3.948, -5.162, -11.48], [-9.583, -10.0, -10.19], [-6.134, -5.961, -10.065], [-9.835, -5.881, -10.047], [-5.982, -2.022, -9.916], [-6.861, -10.048, -9.822], [-2.08, -2.043, -9.802], [-6.007, -8.011, -8.67], [-9.993, -7.917, -8.565], [-6.072, -12.006, -8.518], [-6.058, -4.029, -8.506], [-5.984, -0.016, -8.487], [-1.949, -4.039, -8.424], [-4.033, -8.057, -7.164], [-7.961, -7.968, -7.131], [-4.034, -11.981, -7.116], [-4.032, -4.067, -7.097], [-4.002, -0.04, -7.021], [-7.984, -3.995, -7.009], [-8.012, -6.017, -5.654], [-8.017, -1.96, -5.676], [-4.016, -6.065, -5.698], [-4.014, -2.06, -5.664], [-8.017, -10.001, -5.701], [-4.009, -10.011, -5.69], [-6.015, -10.024, -4.253], [-6.015, -6.015, -4.253], [-10.024, -10.024, -4.253], [-10.024, -6.015, -4.253], [-2.005, -2.005, -4.253], [-6.015, -2.005, -4.253], [-6.015, -8.019, -2.835], [-6.015, -4.01, -2.835], [-10.024, -8.019, -2.835], [-2.005, -4.01, -2.835], [-2.005, 0.0, -2.835], [-6.015, 0.0, -2.835], [-4.01, -12.029, -1.418], [-4.01, -8.019, -1.418], [-8.019, -12.029, -1.418], [-8.019, -8.019, -1.418], [-8.019, -4.01, -1.418], [-4.01, -4.01, -1.418], [-4.01, -10.024, 0.0], [-4.01, -6.015, 0.0], [-8.019, -10.024, 0.0], [-8.019, -6.015, 0.0], [-8.019, -2.005, 0.0], [-4.01, -2.005, 0.0], [-6.015, -2.005, 1.418], [-10.024, -10.024, 1.418], [-2.005, -2.005, 1.418], [-6.015, -10.024, 1.418], [-6.015, -6.015, 1.418], [-2.005, -6.015, 1.418], [-10.024, -12.029, 2.835], [-10.024, -8.019, 2.835], [-6.015, -12.029, 2.835], [-6.015, -8.019, 2.835], [-6.015, -4.01, 2.835], [-2.005, -4.01, 2.835], [-4.01, -4.01, 4.253], [-8.019, -12.029, 4.253], [-8.019, -4.01, 4.253], [-4.01, -12.029, 4.253], [-4.01, -8.019, 4.253], [-8.019, -8.019, 4.253], [-4.011, -2.0, 5.681], [-8.018, -10.031, 5.674], [-8.023, -2.009, 5.669], [-4.013, -10.021, 5.667], [-4.012, -6.01, 5.673], [-8.02, -6.019, 5.672], [-10.03, -10.024, 7.082], [-6.012, -10.022, 7.092], [-10.026, -6.013, 7.089], [-6.016, -6.01, 7.092], [-2.001, -2.001, 7.096], [-6.025, -2.0, 7.092], [-10.028, -8.026, 8.503], [-2.005, -4.011, 8.514], [-5.974, -12.024, 8.521], [-6.005, -8.017, 8.512], [-6.031, -4.005, 8.516], [-10.075, -12.021, 8.512], [-8.029, -12.017, 9.83], [-8.022, -7.954, 9.909], [-4.019, -4.077, 9.914], [-8.03, -3.954, 9.949], [-4.0, -8.087, 9.934], [-4.009, -12.014, 10.034], [-4.007, -2.004, 11.224], [-7.998, -10.009, 11.238], [-8.017, -5.938, 11.367], [-4.017, -6.117, 11.342], [-8.067, -1.993, 11.488], [-4.035, -10.016, 11.51], [-5.942, -2.015, 12.716], [-6.009, -6.107, 12.788], [-9.917, -9.986, 12.739], [-6.147, -10.031, 12.853], [-2.15, -1.928, 12.821], [-10.049, -5.86, 12.758], [-5.387, -4.051, 14.332], [-9.362, -12.037, 14.289], [-6.492, -8.01, 14.572], [-2.526, -3.954, 14.47], [-6.452, -12.012, 14.607], [-9.36, -7.938, 14.324], [-8.057, -5.042, 16.289], [-11.287, -11.786, 16.382], [-5.239, -5.542, 16.953], [-8.178, -2.383, 17.355], [-2.76, -1.343, 18.062], [-7.947, -9.674, 17.838], [-9.883, -5.858, 18.345], [-2.382, -8.415, 17.006], [-4.223, -3.707, 18.929], [-9.706, -11.768, 18.826], [-5.685, -6.707, 19.852], [-6.79, -2.539, 19.916], [-4.151, -10.472, 19.837], [-7.311, -9.084, 20.62], [-8.003, -5.117, 20.662], [-1.498, -0.982, 20.828], [-9.63, -7.718, 21.788], [-2.872, -3.706, 21.848], [-8.016, -11.785, 21.792], [-11.074, -10.267, 22.47], [-4.457, -6.27, 22.441], [-5.438, -2.352, 22.787]]}, "structure_relaxed_in_r2scan": {"lattice_angstrom": [[-8.019, 0.0, 0.0], [-4.01, -12.029, 0.0], [-1.473, -3.462, 37.819]], "species": ["Sb", "Sb", "Sb", "Sb", "Sb", "Sb", "Sb", "Sb", "Sb", "Sb", "Sb", "Sb", "Ga", "Ga", "Ga", "Ga", "Ga", "As", "As", "As", "As", "As", "As", "Ga", "Ga", "Ga", "Ga", "Ga", "Ga", "As", "As", "As", "As", "As", "As", "Ga", "Ga", "Ga", "Ga", "Ga", "Ga", "As", "As", "As", "As", "As", "As", "Ga", "Ga", "Ga", "Ga", "Ga", "Ga", "As", "As", "As", "As", "As", "As", "Ga", "Ga", "Ga", "Ga", "Ga", "Ga", "As", "As", "As", "As", "As", "As", "Ga", "Ga", "Ga", "Ga", "Ga", "Ga", "As", "As", "As", "As", "As", "As", "Ga", "Ga", "Ga", "Ga", "Ga", "Ga", "As", "As", "As", "As", "As", "As", "Ga", "Ga", "Ga", "Ga", "Ga", "Ga", "As", "As", "As", "As", "As", "As", "Ga", "Ga", "Ga", "Ga", "Ga", "Ga", "Sb", "Sb", "Sb", "Sb", "Sb", "Sb", "Sb", "Sb", "Sb", "Sb", "Sb", "Sb", "Sb", "Sb", "Sb", "Sb", "Sb", "Sb", "Sb", "Sb", "Sb", "Sb", "Sb", "Sb", "Sb", "Sb", "Sb", "Sb"], "cartesian_positions_angstrom": [[-10.828, -9.54, -13.952], [-5.518, -1.589, -14.286], [-4.076, -5.759, -14.215], [-5.349, -8.243, -13.455], [-4.256, -11.988, -13.341], [-6.846, -4.178, -13.366], [-6.781, -11.166, -12.282], [-8.023, -6.496, -11.794], [-3.897, -2.213, -11.642], [-8.015, -2.164, -11.519], [-3.951, -5.184, -11.427], [-9.603, -9.97, -10.133], [-6.123, -5.972, -10.066], [-9.853, -5.929, -10.025], [-5.909, -1.982, -9.95], [-6.856, -9.985, -9.875], [-2.03, -2.03, -9.823], [-6.021, -7.998, -8.633], [-10.024, -7.917, -8.506], [-6.064, -11.972, -8.542], [-6.045, -4.006, -8.529], [-5.981, -0.004, -8.478], [-1.952, -4.035, -8.443], [-4.053, -8.055, -7.137], [-7.981, -7.961, -7.117], [-4.041, -11.981, -7.126], [-4.027, -4.05, -7.113], [-3.989, -0.035, -7.036], [-7.981, -3.974, -7.039], [-8.01, -5.994, -5.653], [-8.019, -1.955, -5.675], [-4.018, -6.047, -5.691], [-4.01, -2.051, -5.661], [-8.015, -10.0, -5.691], [-4.013, -10.018, -5.675], [-6.015, -10.024, -4.253], [-6.015, -6.015, -4.253], [-10.024, -10.024, -4.253], [-10.024, -6.015, -4.253], [-2.005, -2.005, -4.253], [-6.015, -2.005, -4.253], [-6.015, -8.019, -2.835], [-6.015, -4.01, -2.835], [-10.024, -8.019, -2.835], [-2.005, -4.01, -2.835], [-2.005, 0.0, -2.835], [-6.015, 0.0, -2.835], [-4.01, -12.029, -1.418], [-4.01, -8.019, -1.418], [-8.019, -12.029, -1.418], [-8.019, -8.019, -1.418], [-8.019, -4.01, -1.418], [-4.01, -4.01, -1.418], [-4.01, -10.024, 0.0], [-4.01, -6.015, 0.0], [-8.019, -10.024, 0.0], [-8.019, -6.015, 0.0], [-8.019, -2.005, 0.0], [-4.01, -2.005, 0.0], [-6.015, -2.005, 1.418], [-10.024, -10.024, 1.418], [-2.005, -2.005, 1.418], [-6.015, -10.024, 1.418], [-6.015, -6.015, 1.418], [-2.005, -6.015, 1.418], [-10.024, -12.029, 2.835], [-10.024, -8.019, 2.835], [-6.015, -12.029, 2.835], [-6.015, -8.019, 2.835], [-6.015, -4.01, 2.835], [-2.005, -4.01, 2.835], [-4.01, -4.01, 4.253], [-8.019, -12.029, 4.253], [-8.019, -4.01, 4.253], [-4.01, -12.029, 4.253], [-4.01, -8.019, 4.253], [-8.019, -8.019, 4.253], [-4.013, -1.999, 5.673], [-8.019, -10.032, 5.672], [-8.023, -2.01, 5.665], [-4.012, -10.022, 5.668], [-4.01, -6.006, 5.669], [-8.022, -6.016, 5.672], [-10.028, -10.029, 7.084], [-6.014, -10.029, 7.092], [-10.028, -6.005, 7.092], [-6.014, -6.003, 7.086], [-2.004, -2.005, 7.087], [-6.023, -2.0, 7.088], [-10.02, -8.023, 8.489], [-2.017, -3.999, 8.516], [-5.979, -12.04, 8.514], [-5.997, -8.012, 8.49], [-6.032, -3.996, 8.513], [-10.07, -12.03, 8.512], [-8.028, -12.042, 9.849], [-8.008, -7.949, 9.889], [-4.029, -4.061, 9.933], [-8.034, -3.945, 9.941], [-3.995, -8.086, 9.914], [-4.014, -12.024, 10.021], [-4.032, -2.012, 11.288], [-7.943, -10.005, 11.192], [-8.023, -5.932, 11.334], [-4.021, -6.113, 11.318], [-8.102, -1.992, 11.486], [-4.02, -10.02, 11.46], [-6.004, -1.984, 12.76], [-6.02, -6.104, 12.757], [-9.88, -9.993, 12.646], [-6.109, -10.031, 12.831], [-2.16, -1.923, 12.883], [-10.056, -5.852, 12.741], [-5.408, -4.064, 14.32], [-9.365, -11.971, 14.278], [-6.453, -8.008, 14.526], [-2.57, -3.992, 14.49], [-6.476, -11.962, 14.612], [-9.301, -7.953, 14.212], [-8.292, -5.081, 16.472], [-11.235, -11.331, 16.299], [-5.411, -5.497, 16.856], [-8.033, -2.352, 17.207], [-2.637, -1.461, 18.004], [-7.984, -9.565, 17.838], [-9.82, -5.982, 18.722], [-2.428, -8.478, 16.776], [-3.899, -3.883, 18.852], [-9.704, -11.692, 18.744], [-5.665, -6.747, 19.935], [-6.875, -2.505, 19.844], [-4.12, -10.487, 19.983], [-7.307, -9.015, 20.623], [-7.896, -5.017, 20.689], [-1.379, -1.018, 20.755], [-9.71, -7.777, 21.936], [-3.048, -3.888, 21.874], [-8.113, -11.923, 21.809], [-10.913, -10.335, 22.601], [-4.542, -6.31, 22.568], [-5.383, -2.277, 22.808]]}}, {"contact_face": "(01-12)", "contact_strains_percent": [3.3, -2.7], "area_angstrom2": 80.4, "formula": "As40Ga43Sb40", "electron_barrier_eV": 1.07, "hole_barrier_eV": 0.16, "interface_energy_J_per_m2": 0.84, "k_mesh": [4, 4, 1], "largest_force_eV_per_angstrom": 0.08, "relaxation_settled": true, "thickest_mixed_layer_angstrom": 0.0, "contact_atoms": 40, "contact_atoms_over_3.6_angstrom_from_the_semiconductors": 28, "structure_from_the_learned_potential": {"lattice_angstrom": [[4.01, 8.019, 0.0], [-8.019, 4.01, 0.0], [-0.837, -1.61, 39.677]], "species": ["Sb", "Sb", "Sb", "Sb", "Sb", "Sb", "Sb", "Sb", "Ga", "Ga", "Ga", "Ga", "As", "As", "As", "As", "As", "Ga", "Ga", "Ga", "Ga", "Ga", "As", "As", "As", "As", "As", "Ga", "Ga", "Ga", "Ga", "Ga", "As", "As", "As", "As", "As", "Ga", "Ga", "Ga", "Ga", "Ga", "As", "As", "As", "As", "As", "Ga", "Ga", "Ga", "Ga", "Ga", "As", "As", "As", "As", "As", "Ga", "Ga", "Ga", "Ga", "Ga", "As", "As", "As", "As", "As", "Ga", "Ga", "Ga", "Ga", "Ga", "As", "As", "As", "As", "As", "Ga", "Ga", "Ga", "Ga", "Ga", "As", "As", "As", "As", "As", "Ga", "Ga", "Ga", "Ga", "Sb", "Sb", "Sb", "Sb", "Sb", "Sb", "Sb", "Sb", "Sb", "Sb", "Sb", "Sb", "Sb", "Sb", "Sb", "Sb", "Sb", "Sb", "Sb", "Sb", "Sb", "Sb", "Sb", "Sb", "Sb", "Sb", "Sb", "Sb", "Sb", "Sb", "Sb", "Sb"], "cartesian_positions_angstrom": [[-4.014, 4.348, -12.284], [-2.031, 8.34, -12.234], [0.076, 2.212, -11.763], [2.039, 6.32, -12.209], [0.711, 9.597, -12.165], [-1.344, 5.516, -12.351], [-3.314, 11.444, -12.178], [-5.131, 7.605, -12.163], [1.32, 6.08, -9.647], [-2.022, 1.938, -9.819], [-1.176, 6.022, -9.504], [-6.387, 6.016, -9.56], [-6.014, 3.795, -8.722], [-1.97, 8.177, -8.698], [2.023, 8.023, -8.378], [-2.021, 3.978, -8.478], [-6.001, 8.083, -8.408], [-0.096, 8.098, -7.094], [-7.886, 3.969, -7.111], [-3.856, 7.987, -7.137], [-4.124, 4.042, -7.145], [-0.018, 3.969, -6.995], [-4.025, 2.054, -5.661], [-4.009, 6.012, -5.682], [-3.987, 9.993, -5.68], [0.009, 1.947, -5.641], [-0.011, 6.046, -5.671], [2.005, 6.015, -4.253], [-2.005, 2.005, -4.253], [-2.005, 6.015, -4.253], [-2.005, 10.024, -4.253], [-6.015, 6.015, -4.253], [2.005, 8.019, -2.835], [-2.005, 4.01, -2.835], [-2.005, 8.019, -2.835], [-6.015, 4.01, -2.835], [2.005, 4.01, -2.835], [-4.01, 8.019, -1.418], [4.01, 8.019, -1.418], [0.0, 4.01, -1.418], [0.0, 8.019, -1.418], [-4.01, 4.01, -1.418], [-4.01, 10.024, 0.0], [0.0, 2.005, 0.0], [0.0, 6.015, 0.0], [-4.01, 2.005, 0.0], [-4.01, 6.015, 0.0], [-2.005, 6.015, 1.418], [-2.005, 10.024, 1.418], [-6.015, 6.015, 1.418], [2.005, 6.015, 1.418], [-2.005, 2.005, 1.418], [-2.005, 8.019, 2.835], [-6.015, 4.01, 2.835], [2.005, 4.01, 2.835], [2.005, 8.019, 2.835], [-2.005, 4.01, 2.835], [0.0, 4.01, 4.253], [0.0, 8.019, 4.253], [-4.01, 4.01, 4.253], [-4.01, 8.019, 4.253], [0.0, 0.0, 4.253], [-0.009, 6.019, 5.658], [-4.005, 2.003, 5.671], [-4.029, 6.017, 5.676], [-4.008, 10.02, 5.662], [0.015, 2.0, 5.673], [1.998, 6.013, 7.072], [-1.989, 1.98, 7.09], [-2.004, 10.02, 7.095], [-2.018, 6.039, 7.084], [-6.018, 6.022, 7.14], [-5.999, 8.068, 8.533], [1.961, 7.985, 8.507], [-1.942, 4.013, 8.45], [-6.068, 3.982, 8.522], [-2.008, 8.028, 8.536], [-3.964, 3.954, 9.786], [-0.021, 7.886, 9.991], [-3.993, 8.182, 9.994], [0.013, 4.158, 9.955], [3.917, 7.915, 9.977], [-4.093, 5.983, 11.15], [-3.96, 1.978, 11.297], [0.025, 2.034, 11.237], [0.161, 5.998, 11.585], [-4.126, 10.062, 11.602], [-2.092, 5.989, 12.449], [-1.953, 10.857, 12.404], [-1.928, 2.268, 12.629], [-6.017, 5.352, 12.483], [-2.843, 7.038, 14.783], [3.17, 8.808, 14.989], [-0.974, 10.838, 15.034], [1.03, 4.816, 15.024], [-2.297, 3.983, 14.703], [-6.223, 6.021, 15.062], [-4.266, 9.886, 15.091], [-0.197, 8.047, 15.078], [-3.222, 6.965, 18.22], [0.753, 4.944, 17.914], [-1.254, 10.968, 18.202], [2.753, 8.999, 17.895], [-3.948, 9.808, 18.144], [0.046, 7.83, 17.932], [-5.947, 5.825, 18.321], [-1.95, 3.818, 18.068], [-6.221, 5.952, 21.25], [-2.223, 3.941, 21.046], [-4.244, 9.968, 21.283], [-0.23, 7.966, 21.26], [1.113, 4.78, 21.29], [-2.909, 6.807, 21.13], [3.116, 8.808, 21.322], [-0.902, 10.795, 21.172], [2.824, 8.951, 24.21], [-1.203, 10.921, 24.521], [0.808, 4.924, 24.198], [-3.164, 6.969, 24.545], [-1.883, 3.766, 24.294], [-5.896, 5.767, 24.624], [0.084, 7.79, 24.178], [-3.924, 9.8, 24.546]]}, "structure_relaxed_in_r2scan": {"lattice_angstrom": [[4.01, 8.019, 0.0], [-8.019, 4.01, 0.0], [-0.776, -1.556, 39.624]], "species": ["Sb", "Sb", "Sb", "Sb", "Sb", "Sb", "Sb", "Sb", "Ga", "Ga", "Ga", "Ga", "As", "As", "As", "As", "As", "Ga", "Ga", "Ga", "Ga", "Ga", "As", "As", "As", "As", "As", "Ga", "Ga", "Ga", "Ga", "Ga", "As", "As", "As", "As", "As", "Ga", "Ga", "Ga", "Ga", "Ga", "As", "As", "As", "As", "As", "Ga", "Ga", "Ga", "Ga", "Ga", "As", "As", "As", "As", "As", "Ga", "Ga", "Ga", "Ga", "Ga", "As", "As", "As", "As", "As", "Ga", "Ga", "Ga", "Ga", "Ga", "As", "As", "As", "As", "As", "Ga", "Ga", "Ga", "Ga", "Ga", "As", "As", "As", "As", "As", "Ga", "Ga", "Ga", "Ga", "Sb", "Sb", "Sb", "Sb", "Sb", "Sb", "Sb", "Sb", "Sb", "Sb", "Sb", "Sb", "Sb", "Sb", "Sb", "Sb", "Sb", "Sb", "Sb", "Sb", "Sb", "Sb", "Sb", "Sb", "Sb", "Sb", "Sb", "Sb", "Sb", "Sb", "Sb", "Sb"], "cartesian_positions_angstrom": [[-4.015, 4.268, -12.267], [-2.041, 8.284, -12.239], [0.028, 2.202, -11.747], [2.023, 6.248, -12.225], [0.74, 9.534, -12.183], [-1.291, 5.43, -12.408], [-3.348, 11.438, -12.139], [-5.03, 7.549, -12.06], [1.304, 6.091, -9.642], [-2.0, 1.951, -9.816], [-1.172, 6.06, -9.424], [-6.389, 6.046, -9.55], [-6.008, 3.817, -8.731], [-1.994, 8.211, -8.69], [2.032, 8.035, -8.376], [-2.041, 3.992, -8.477], [-5.993, 8.11, -8.4], [-0.093, 8.112, -7.095], [-7.88, 3.976, -7.116], [-3.864, 7.997, -7.126], [-4.138, 4.053, -7.138], [-0.022, 3.976, -6.996], [-4.024, 2.066, -5.664], [-4.01, 6.02, -5.679], [-3.989, 10.002, -5.68], [0.008, 1.951, -5.651], [-0.012, 6.056, -5.676], [2.005, 6.015, -4.253], [-2.005, 2.005, -4.253], [-2.005, 6.015, -4.253], [-2.005, 10.024, -4.253], [-6.015, 6.015, -4.253], [2.005, 8.019, -2.835], [-2.005, 4.01, -2.835], [-2.005, 8.019, -2.835], [-6.015, 4.01, -2.835], [2.005, 4.01, -2.835], [-4.01, 8.019, -1.418], [4.01, 8.019, -1.418], [0.0, 4.01, -1.418], [0.0, 8.019, -1.418], [-4.01, 4.01, -1.418], [-4.01, 10.024, 0.0], [0.0, 2.005, 0.0], [0.0, 6.015, 0.0], [-4.01, 2.005, 0.0], [-4.01, 6.015, 0.0], [-2.005, 6.015, 1.418], [-2.005, 10.024, 1.418], [-6.015, 6.015, 1.418], [2.005, 6.015, 1.418], [-2.005, 2.005, 1.418], [-2.005, 8.019, 2.835], [-6.015, 4.01, 2.835], [2.005, 4.01, 2.835], [2.005, 8.019, 2.835], [-2.005, 4.01, 2.835], [0.0, 4.01, 4.253], [0.0, 8.019, 4.253], [-4.01, 4.01, 4.253], [-4.01, 8.019, 4.253], [0.0, 0.0, 4.253], [-0.014, 6.017, 5.663], [-4.008, 2.005, 5.675], [-4.028, 6.016, 5.681], [-4.012, 10.019, 5.664], [0.014, 1.998, 5.679], [1.994, 6.006, 7.065], [-1.993, 1.978, 7.085], [-2.009, 10.014, 7.088], [-2.021, 6.036, 7.085], [-6.019, 6.013, 7.138], [-6.002, 8.059, 8.529], [1.954, 7.984, 8.502], [-1.946, 4.008, 8.458], [-6.076, 3.969, 8.527], [-2.01, 8.027, 8.537], [-3.968, 3.943, 9.792], [-0.022, 7.883, 9.983], [-4.0, 8.172, 9.98], [0.013, 4.163, 9.951], [3.902, 7.911, 9.972], [-4.096, 5.981, 11.14], [-3.957, 1.957, 11.328], [0.015, 2.035, 11.22], [0.186, 6.004, 11.576], [-4.136, 10.043, 11.596], [-2.076, 6.054, 12.405], [-1.979, 10.893, 12.345], [-1.92, 2.284, 12.641], [-6.021, 5.38, 12.486], [-2.883, 7.055, 14.737], [3.158, 8.806, 14.955], [-0.947, 10.895, 15.083], [1.029, 4.819, 15.031], [-2.27, 4.026, 14.715], [-6.19, 5.995, 15.062], [-4.263, 9.887, 15.116], [-0.214, 8.031, 15.08], [-3.25, 6.968, 18.24], [0.76, 4.95, 17.922], [-1.26, 10.981, 18.153], [2.738, 9.006, 17.844], [-3.985, 9.831, 18.171], [0.03, 7.843, 17.932], [-5.985, 5.847, 18.361], [-1.972, 3.833, 18.018], [-6.185, 5.927, 21.298], [-2.209, 3.922, 21.001], [-4.227, 9.952, 21.291], [-0.204, 7.954, 21.214], [1.128, 4.776, 21.25], [-2.917, 6.797, 21.127], [3.116, 8.805, 21.306], [-0.888, 10.79, 21.189], [2.846, 8.935, 24.188], [-1.18, 10.921, 24.481], [0.841, 4.944, 24.172], [-3.158, 6.959, 24.506], [-1.892, 3.776, 24.254], [-5.874, 5.761, 24.65], [0.094, 7.799, 24.148], [-3.938, 9.804, 24.549]]}}], "notes_on_the_results": {"notes": ["the chemical potentials given are in the middle of the range that the two crystals allow; the search could add or remove atoms at those, as if from a reservoir, and the interface energy includes what that gained; had the two crystals been their only source, with pure elements left over, the same cells would give about 0.8 J/m², or less if those elements reacted in turn", "the calculated gap is 0.2 to 0.4 eV narrower than the measured one"]}, "run_times": ["structure search with the learned potential PET-MAD, 4 runs (123 to 158 atoms): 340 to 675 s each on 16 vCPUs (AMD EPYC, Intel Xeon).", "r²SCAN relaxation in our DFT code (158 atoms): 233 s on 60 vCPUs (AMD EPYC).", "r²SCAN single point in our DFT code (158 atoms): 403 s on 60 vCPUs (AMD EPYC).", "r²SCAN relaxation in our DFT code, 3 runs (123 to 141 atoms): 164 to 310 s each on 16 vCPUs (AMD EPYC, Intel Xeon).", "r²SCAN single point in our DFT code, 2 runs (131 to 141 atoms): 347 to 379 s each on 16 vCPUs (AMD EPYC).", "r²SCAN single point in our DFT code (123 atoms): 244 s on 60 vCPUs (AMD EPYC)."]}